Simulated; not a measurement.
{"formula": "HgCd2Se3", "space_group": "Cc", "property": "point defect", "of": {"defect": "Cd on Hg's site"}, "method": {"name": "HSE06 supercell at one k-point, with the atoms held where r²SCAN+rVV10 left them after a search in PBEsol, and corrected for its size", "program": "VASP 6.6.1, with our DFT code for the band gap and the permittivities, and pydefect 0.10.1 for the correction", "known_error": "This sort of defect wasn't checked systematically, but donors' levels deeper than 0.1 eV were 0.3 eV from measured ones on average, and anion vacancies' 0.5 eV."}, "notes": ["An electron that might trap itself beside it wasn't sought. Only the nearest neighbours are listed, so longer bonds may be left out.", "The remaining notes are on the crystal's structure and ground state.", "With spin–orbit coupling a gap in r²SCAN+rVV10 is usually too narrow, so it needn't be nearer the real one than the gap without."], "caution": "Some of these results are doubtful; see the notes after them.", "values": {"host_band_gap_eV": 0.94, "stable_charges": [0], "transition_levels": []}, "structure": {"cell": {"a": 7.488, "b": 12.97, "c": 7.495, "beta": 109.52}, "sites": [["Hg", "4a", 0, 0.0839, 0], ["Cd", "4a", 0.0005, 0.25, 0.5007], ["Cd", "4a", 0.4986, 0.083, 0.5007], ["Se", "4a", 0.3732, 0.4159, 0.1234], ["Se", "4a", 0.3744, 0.2486, 0.627], ["Se", "4a", 0.3773, 0.0836, 0.127]], "relaxed_in": "r²SCAN+rVV10", "starting_structure": "a calculated one from the Alexandria database"}, "ground_state": {"method": "r²SCAN+rVV10", "program": "our DFT code", "energy_above_hull_meV_per_atom": 12, "magnetic_order": "none"}, "notes_on_the_results": {"notes": ["Charges from +2 to −2 were calculated, in a supercell of 48 atoms whose images lie 11.4 Å apart. There, at one mean-value k-point, away from Γ, VASP relaxed 14 defect structures with PBEsol, and then, with r²SCAN+rVV10, the best at each charge that the defect held. A relaxation stops, often at its first step in the second functional, once it is predicted to gain under 4 meV more in the first or 8 meV in the second, and that gain is counted. One that runs out of steps may have up to 50 meV left. The size correction (after Kumagai and Oba) uses a static permittivity of 12.6 to 13.7 by axis, from our DFT code's perturbation theory with r²SCAN. That functional gives this crystal a direct gap of only 0.48 eV, so the permittivity is a rough one, from a coarse k-mesh that avoids the points of high symmetry.", "VASP then ran HSE06 on one of the defect's structures and on the perfect cell, with the atoms held. Those are the states that were stable in r²SCAN or might become so, and the hybrid hasn't tested any other charge. The valence-band top is the perfect cell's highest level, moved by r²SCAN's step from its k-point to the true top, and the gap of 0.9 eV is HSE06's by our DFT code. These values leave out spin–orbit coupling, which narrows the ground state's gap by 0.10 eV.", "The defect is neutral at every Fermi level, with no level found in the gap. No positive state was found to be stable in the gap. No negative state was found to be stable in the gap.", "Counting from the valence-band top, the study from r²SCAN+rVV10's energies, in the same gap, has no level in the gap.", "At a charge of 0, it has 4 Se at 2.65 Å, where Hg had 4 Se at 2.66 Å.", "The remaining notes are on the crystal's structure and ground state.", "In r²SCAN+rVV10, a gap as narrow as this crystal's is often half the real one, or less."]}, "run_times": {"this_property": ["Our DFT code, r²SCAN single point, 2 runs (12 atoms): 16 s (3×3×3 k-mesh) and 46 s (5×5×5 k-mesh) on 4 vCPUs (AMD EPYC).", "Our DFT code, r²SCAN single point with band energies (12 atoms, 84 k-points, bands at 136 k-points): 34 s on 16 vCPUs (AMD EPYC).", "Our DFT code, r²SCAN single point with band energies, 2 runs (12 atoms): 28 s (63 k-points, bands at 4 k-points) and 34 s (84 k-points, bands at 5 k-points) on 4 vCPUs (AMD EPYC).", "Our DFT code, HSE06 single point (12 atoms, 60 k-points): 2.1 min on 32 vCPUs (AMD EPYC).", "Our DFT code, r²SCAN DFPT permittivity and Born charges with their ground state (12 atoms, 3×3×3 k-mesh): 4.6 min on 16 vCPUs (AMD EPYC).", "Our DFT code, r²SCAN DFPT Γ-point phonons with their ground state (12 atoms, 3×3×3 k-mesh): 34 min on 16 vCPUs (AMD EPYC).", "pydefect, finite-size charge corrections, 13 runs: 2 to 3 s each on 4 vCPUs (AMD EPYC), summing to 32 s.", "Its runs, timed or not, include those on the perfect crystal, and the semilocal search for the defect's structures."]}}